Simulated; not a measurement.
{"formula": "KAg3Te2", "space_group": "C2/m", "property": "spin–orbit splittings at the band edges", "method": {"name": "r²SCAN with spin–orbit coupling", "program": "dft", "known_error": "In our tests on 11 semiconductors with no atom heavier than tellurium, r²SCAN's split-off energies were typically 5% under the measured ones (in Carrier and Wei, arXiv:cond-mat/0403409), while its gaps are usually too narrow, and its spin splittings have had only one test against measurement (Sakano et al., arXiv:1205.3005)."}, "notes": ["The bands, and so the gap, were made self-consistent with spin–orbit coupling, with no atom moved.", "The crystal has an inversion, which with time reversal keeps every level twofold, so no band's spins are split.", "Coordinates of k are in the reciprocal axes of the conventional cell.", "The remaining notes are on the crystal's structure and ground state.", "r²SCAN+rVV10 puts Cu's and Ag's filled d levels too high, so such a compound's gap is typically 0.6 to 1.1 eV too narrow, and can close."], "caution": "The crystal's structure or ground state is in some doubt; see the notes after the results.", "values": {"r²SCAN_gap_without_the_coupling_eV": 0.56, "r²SCAN_gap_with_the_coupling_eV": 0.5, "valence_top_at": "near k = (0.11, 0, −0.31)", "conduction_bottom_at": "Γ", "valence_spin_splitting_meV": 0, "valence_spin_splitting_coefficient_α_eV_Å": 0, "conduction_spin_splitting_meV": 0, "conduction_spin_splitting_coefficient_α_eV_Å": 0}, "structure": {"cell": {"a": 17.296, "b": 4.528, "c": 9.074, "beta": 113.85}, "sites": [["K", "4i", 0.1337, 0, 0.0481], ["Ag", "4i", 0.0618, 0, 0.414], ["Ag", "4i", 0.3078, 0, 0.5405], ["Ag", "4i", 0.4129, 0, 0.3707], ["Te", "4i", 0.206, 0, 0.7134], ["Te", "4i", 0.4806, 0, 0.7848]], "relaxed_in": "r²SCAN+rVV10", "starting_structure": "a calculated one from the Materials Project"}, "ground_state": {"method": "r²SCAN+rVV10", "program": "dft", "energy_above_hull_meV_per_atom": 0, "magnetic_order": "none"}, "notes_on_the_results": {"notes": ["Without the coupling, neither edge is a threefold level that lies clear of the other bands, so no split-off energy is given.", "The remaining notes are on the crystal's structure and ground state.", "Learned potentials relaxed some other structures of this formula and put them higher, and DFT didn't calculate them, so one may still be lower."]}, "run_times": {"this_property": ["r²SCAN single point, 2 runs (12 atoms): 7 s (36 k-points) and 23 s (135 k-points) on 4 vCPUs (AMD EPYC).", "r²SCAN single point with band energies, 2 runs (12 atoms, 80 k-points): 11 s (bands at 16 k-points) and 46 s (bands at 113 k-points) on 4 vCPUs.", "r²SCAN single point with band energies (12 atoms, 80 k-points, bands at 11 k-points): 6 s on 16 vCPUs (AMD EPYC).", "r²SCAN+SOC single point with band energies (12 atoms, 48 k-points, with a search for the band edges over many further k-points): 22 s on 16 vCPUs (AMD EPYC).", "Together these used 13 vCPU-minutes."]}}